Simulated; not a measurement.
{"formula": "Zn4P6N12S", "space_group": "I-43m", "property": "electric field gradients and quadrupole couplings", "method": {"name": "r²SCAN", "program": "dft", "known_error": "In our tests on 74 crystals, 83 quadrupole couplings of various elements lay typically 10% from the measured ones, and within 25% four times in five, though small ones can be far off."}, "notes": ["The gradients are for atoms at rest. Vzz is the tensor's principal value of largest size. A coupling is the size of eQVzz/h, for the isotope's tabulated quadrupole moment Q (Stone, IAEA, INDC(NDS)-0833, 2021).", "The remaining notes are on the crystal's structure and ground state.", "The gap in r²SCAN is typically 20 to 30% too narrow, by our tests."], "structure": {"cell": {"a": 8.177}, "sites": [["Zn", "8c", 0.1658, 0.1658, 0.1658], ["P", "12d", 0.25, 0.5, 0], ["N", "24g", 0.1402, 0.1402, 0.41], ["S", "2a", 0, 0, 0]], "relaxed_in": "r²SCAN", "starting_structure": "a calculated one from the Materials Project"}, "values": {"sites": {"Zn": {"Vzz_1e21_V_per_m2": -1.95, "asymmetry": 0.0, "isotope": "67Zn", "quadrupole_coupling_size_MHz": 5.74, "highest_NQR_line_MHz": 1.72}, "P": {"Vzz_1e21_V_per_m2": -0.8, "asymmetry": 0.0}, "N": {"Vzz_1e21_V_per_m2": -5.8, "asymmetry": 0.79, "Vzz_axis": "at 88° to its shortest bond (to P)", "isotope": "14N", "quadrupole_coupling_size_MHz": 2.87, "highest_NQR_line_MHz": 2.72}, "S": {"Vzz_1e21_V_per_m2": 0.0}}}, "ground_state": {"method": "r²SCAN", "program": "dft", "energy_above_hull_meV_per_atom": 0, "magnetic_order": "none"}, "notes_on_the_results": {"notes": ["By Löwdin's projections, N's p orbital along the axis of Vzz holds 1.73 electrons, and the two across it 1.45 each on average. These counts move charge from anions to cations, so they compare only between sites with like neighbours, and to about 0.03 electron. They can explain a change of tens of percent in a gradient, but no smaller one."]}, "run_times": {"this_property": ["r²SCAN single point with electric field gradients (23 atoms, 6×6×6 k-mesh): 22 s on 4 vCPUs (AMD EPYC).", "r²SCAN single point (23 atoms, 6×6×6 k-mesh): 13 s on 4 vCPUs (AMD EPYC).", "Together these used 2.3 vCPU-minutes."]}}